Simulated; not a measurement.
{"formula": "V3Sb", "space_group": "Pm-3n", "property": "relaxed structure and formation energy", "method": {"name": "r²SCAN", "program": "dft", "known_error": "On compounds other than oxides and halides in our tests, it missed measured formation enthalpies by 0.06 eV per atom and volumes by 1.6% on average."}, "notes": ["A learned potential took the relaxation's first steps, and DFT finished it. No distortion of lower symmetry was looked for, except any that an order of spins or orbitals brings, so the crystal may be unstable against one.", "The values with spin–orbit coupling rest on a further run, with no atom moved. All the others leave it out.", "The hull is built from a list of measured and predicted phases of these elements, in the same method. Most of those were relaxed by a learned potential and then loosely by DFT, which in a few left the potential's cell as it was.", "In our tests the cohesive energies of 22 transition metals missed by 0.4 eV per atom on average, and a compound carries its elements' errors in proportion.", "The states at the Fermi level are averaged over about 0.1 eV.", "The formation energy is relative to bcc V and rhombohedral Sb.", "Our list of phases has no other structure of this formula, so none was compared."], "structure": {"cell": {"a": 4.905}, "sites": [["V", "6c", 0.25, 0, 0.5], ["Sb", "2a", 0, 0, 0]], "relaxed_in": "r²SCAN", "before_relaxation": {"source": "a measured one from the Crystallography Open Database", "space_group": "Pm-3n", "cell": {"a": 4.94}, "sites": [["V", "6c", 0.25, 0, 0.5], ["Sb", "2a", 0, 0, 0]]}}, "values": {"formation_energy_eV_per_atom": -0.278, "energy_above_hull_meV_per_atom": 0, "cohesive_energy_eV_per_atom": 4.42, "band_gap_eV": 0.0, "states_at_fermi_level_per_eV_per_atom": 0.42, "unenhanced_sommerfeld_coefficient_mJ_per_K2_per_mol_of_atoms": 1.0, "density_g_per_cm3": 7.73, "volume_Å3_per_atom": 14.75, "magnetic_order": "none", "formation_energy_with_spin_orbit_eV_per_atom": -0.276, "band_gap_with_spin_orbit_eV": 0.0, "states_at_fermi_level_with_spin_orbit_per_eV_per_atom": 0.42, "dimensions_of_bonding": 3, "is_polar": false, "nearest_neighbours_Å": {"V–V": 2.45, "V–Sb": 2.74}, "neighbours": {"V": "10 V (2 at 2.45 and 8 at 3.00 Å) and 4 Sb at 2.74 Å", "Sb": "12 V at 2.74 Å [icosahedron]"}, "lowest_mixture_of_other_formulas": [{"formula": "V2Sb", "space_group": "I4/mmm", "share_of_atoms": 0.75, "formation_energy_eV_per_atom": -0.277, "structure_is_from": "OQMD"}, {"formula": "V", "share_of_atoms": 0.25}], "energy_above_that_mixture_meV_per_atom": -70}, "measured": ["Measured at an unlisted temperature: a = 4.940 Å (Acta Chemica Scandinavica A 32, 785, 1978; COD 1538993). The relaxed volume is 2.1% smaller.", "The measured superconducting critical temperature is 0.8 K (quoted by Alekseevskii, Soviet Physics Uspekhi, 1968).", "Measured: band gap 0 eV (A15, a metal, no gap).", "Measured: volume 14.71 Å³/atom (diffraction).", "Measured: volume 15.07 Å³/atom (diffraction)."], "notes_on_the_results": {"notes": ["The relaxed crystal is itself among the listed phases, one from the Materials Project, and the Materials Project or the COD lists a sample in its space group.", "No lower state came from starting with parallel or opposed spins."]}, "run_times": {"relaxation_and_ground_state": ["The learned potential PET-OMat, first guess at the structure, which DFT may not use (8 atoms): 11 s on 4 vCPUs (AMD EPYC).", "r²SCAN single point, 9 runs (8 atoms): from 2 s (7×7×7 k-mesh, light settings) to 59 s (7×7×7 k-mesh, spin-polarised, light settings) on 4 vCPUs (AMD EPYC), summing to 1.9 min.", "r²SCAN single point, 3 runs (16 atoms, spin-polarised, light settings): from 12 s (5×5×5 k-mesh) to 39 s (250 k-points) on 16 vCPUs, summing to 71 s.", "r²SCAN relaxation, 2 runs (8 atoms): 5 s (500 k-points, 2 steps) and 7 s (256 k-points, 4 steps) on 4 vCPUs (AMD EPYC).", "r²SCAN single point with band energies (8 atoms, 500 k-points, bands at 85 k-points): 7 s on 4 vCPUs (AMD EPYC).", "r²SCAN single point with density of states (8 atoms, 256 k-points, 2,048-point k-mesh for the density of states): 5 s on 4 vCPUs (AMD EPYC).", "r²SCAN+SOC single point with density of states (8 atoms, 256 k-points, 2,048-point k-mesh for the density of states): 22 s on 16 vCPUs (AMD EPYC).", "Together these used 35 vCPU-minutes."]}}